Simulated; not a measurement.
{"formula": "V3MnRu4", "space_group": "R-3m", "property": "relaxed structure and formation energy", "method": {"name": "r²SCAN", "program": "dft", "known_error": "On magnetic metals in our tests, it missed measured formation enthalpies by 0.08 eV per atom and volumes by 2% on average. Its competing phases and elements may have used any of our builds. Put on one zero, their energies agreed within 0.13 meV per atom in nine of ten, but about one magnetic run in fifty ended in another state."}, "notes": ["A learned potential took the relaxation's first steps, and DFT finished it. No distortion of lower symmetry was looked for, except any that an order of spins or orbitals brings, so the crystal may be unstable against one.", "The hull is built from a list of measured and predicted phases of these elements, in the same method. Most of those were relaxed by a learned potential and then loosely by DFT, which in a few left the potential's cell as it was.", "In our tests the cohesive energies of 22 transition metals missed by 0.4 eV per atom on average, and a compound carries its elements' errors in proportion.", "The states at the Fermi level are averaged over about 0.1 eV.", "A label such as V1 counts that element's sites, in the structure's order.", "The formation energy is relative to bcc V, antiferromagnetic δ-Mn (lower in r²SCAN than its usual form) and hcp Ru.", "Our list of phases has no other structure of this formula, so none was compared.", "r²SCAN can give a metal moments that are too large, or that the real one lacks, and can choose the wrong order."], "values": {"formation_energy_eV_per_atom": -0.337, "energy_above_hull_meV_per_atom": 0, "cohesive_energy_eV_per_atom": 5.64, "band_gap_eV": 0.0, "states_at_fermi_level_per_eV_per_atom": 0.56, "unenhanced_sommerfeld_coefficient_mJ_per_K2_per_mol_of_atoms": 1.33, "density_g_per_cm3": 9.47, "volume_Å3_per_atom": 13.42, "magnetic_order": "antiferromagnetic", "kind_of_order_is_decided_in_this_method": true, "net_moment_μB_per_formula_unit": 0.0, "dimensions_of_bonding": 3, "is_polar": false, "nearest_neighbours_Å": {"V–Ru": 2.5, "Mn–Ru": 2.62}, "neighbours": {"V1": "8 Ru (2 at 2.50 and 6 at 2.57 Å) and 6 V at 3.04 Å", "V2": "8 Ru (3 at 2.55, 2 at 2.59 and 3 at 2.65 Å), 3 Mn at 2.95 Å and 3 V at 3.04 Å", "Mn": "8 Ru (6 at 2.62 and 2 at 2.66 Å) and 6 V at 2.95 Å", "Ru1": "5 V (1 at 2.50, 3 at 2.55 and 1 at 2.59 Å), 3 Mn at 2.62 Å and 6 Ru (3 at 2.99 and 3 at 3.09 Å)", "Ru2": "7 V (3 at 2.57, 1 at 2.59 and 3 at 2.65 Å), 1 Mn at 2.66 Å and 6 Ru (3 at 2.91 and 3 at 2.99 Å)"}, "lowest_mixture_of_other_formulas": [{"formula": "V2MnRu3", "space_group": "P4/mmm", "share_of_atoms": 0.75, "formation_energy_eV_per_atom": -0.332, "structure_is_from": "OQMD"}, {"formula": "V5Ru3", "space_group": "Cmmm", "share_of_atoms": 0.125, "formation_energy_eV_per_atom": -0.367, "structure_is_from": "Alexandria"}, {"formula": "V3Ru5", "space_group": "Pbam", "share_of_atoms": 0.125, "formation_energy_eV_per_atom": -0.29, "structure_is_by_analogy": true}], "energy_above_that_mixture_meV_per_atom": -7}, "structure": {"cell": {"a": 4.24, "c": 20.687}, "sites": [["V", "3a", 0, 0, 0], ["V", "6c", 0, 0, 0.246], ["Mn", "3b", 0, 0, 0.5], ["Ru", "6c", 0, 0, 0.121], ["Ru", "6c", 0, 0, 0.3712]], "relaxed_in": "r²SCAN", "before_relaxation": {"source": "a guess, made by putting other elements into another crystal's structure, and relaxing or resizing it with learned potentials", "space_group": "R-3m", "cell": {"a": 4.256, "c": 20.754}, "sites": [["V", "3a", 0, 0, 0], ["V", "6c", 0, 0, 0.2462], ["Mn", "3b", 0, 0, 0.5], ["Ru", "6c", 0, 0, 0.1212], ["Ru", "6c", 0, 0, 0.3712]]}}, "notes_on_the_results": {"notes": ["The relaxed crystal is itself among the listed phases, one built by analogy with a form of V₃Ru₄Si."]}, "run_times": {"relaxation_and_ground_state": ["The learned potential PET-OMat, first guess at the structure, which DFT may not use (8 atoms): 10 s on 4 vCPUs (AMD EPYC).", "r²SCAN single point (8 atoms, 108 k-points, spin-polarised): 10 s on 4 vCPUs (AMD EPYC).", "r²SCAN relaxation (8 atoms, 392 k-points, spin-polarised, 5 steps): 14 s on 16 vCPUs (AMD EPYC).", "r²SCAN single point, 8 runs (spin-polarised): from 9 s (16 atoms, 256 k-points, light settings) to 90 s (32 atoms, 256 k-points, light settings) on 16 vCPUs (AMD EPYC), summing to 3.8 min.", "r²SCAN single point, 4 runs (8 atoms, spin-polarised): from 13 s (500 k-points, light settings) to 31 s (864 k-points) on 4 vCPUs (AMD EPYC), summing to 74 s.", "r²SCAN relaxation (16 atoms, 196 k-points, spin-polarised, 4 steps): 18 s on 16 vCPUs (AMD EPYC).", "r²SCAN single point with band energies (16 atoms, 432 k-points, bands at 111 k-points, spin-polarised): 36 s on 16 vCPUs (AMD EPYC).", "Together these used 85 vCPU-minutes."]}}